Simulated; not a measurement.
{"formula": "Sr2MnHfSe5", "space_group": "Cmc2_1", "property": "refractive index and optical absorption", "method": {"name": "r²SCAN+rVV10 by independent particles, moved to HSE06's gap, without excitons, local fields, phonons or spin–orbit coupling", "program": "dft", "known_error": "We have no test on magnets, and in our tests on 54 other crystals with direct gaps over 1.2 eV, it missed the refractive index measured below the gap by 3% on average."}, "notes": ["In a magnet one shift for all transitions is crude, and those within an ion's own shell, which colour many such crystals, are missing.", "Spin–orbit coupling, which is left out, narrows the band gap by an estimated 0.06 eV, and may move the onsets by as much.", "The onsets share the error of HSE06's gap. In our tests on eight chalcogenides of divalent manganese, HSE06 missed the measured gap by 0.3 eV on average, and was about 1 eV too narrow in the one oxide.", "The remaining notes are on the crystal's structure and ground state.", "Without a U, the gap in r²SCAN+rVV10 of a compound with moments on an open d shell can be several times too narrow.", "r²SCAN+rVV10 can choose the wrong magnetic order, or give one to a crystal that really has none."], "caution": "Some of these results are doubtful; see the notes after them.", "structure": {"cell": {"a": 4.048, "b": 17.795, "c": 12.902}, "sites": [["Sr", "4a", 0, 0.1047, 0], ["Sr", "4a", 0, 0.1262, 0.364], ["Mn", "4a", 0, 0.4401, 0.2342], ["Hf", "4a", 0, 0.211, 0.6542], ["Se", "4a", 0, 0.0618, 0.6225], ["Se", "4a", 0, 0.2808, 0.0139], ["Se", "4a", 0, 0.3016, 0.297], ["Se", "4a", 0, 0.3574, 0.6757], ["Se", "4a", 0, 0.5015, 0.4028]], "relaxed_in": "r²SCAN+rVV10", "starting_structure": "a calculated one from the Alexandria database"}, "values": {"refractive_index_at_long_wavelengths": 2.62, "electronic_permittivity": 6.86, "refractive_index_at_589_nm": 2.92, "refractive_index_at_589_nm_by_polarisation": {"along a": 2.97, "along b": 2.98, "along c": 2.8}, "birefringence_at_long_wavelengths": 0.143, "birefringence_at_589_nm": 0.183, "abbe_number": null, "onset_of_direct_absorption_at_1_per_μm_eV": 1.76, "onset_above_band_gap_eV": 0.34, "onset_of_direct_absorption_at_10_per_μm_eV": 2.55, "direct_absorption_at_589_nm_per_μm": 1.3, "efficiency_of_an_ideal_solar_cell_0.5_μm_thick_by_direct_absorption_percent": 20.2}, "ground_state": {"method": "r²SCAN+rVV10", "program": "dft", "energy_above_hull_meV_per_atom": 29, "magnetic_order": "antiferromagnetic"}, "notes_on_the_results": {"notes": ["Every transition is moved up by 0.51 eV, which makes the least direct gap 1.50 eV, as in HSE06. The band gap in HSE06 is 1.42 eV, and without phonons nothing is absorbed between the two.", "The transition across r²SCAN+rVV10's least direct gap is weak: its Kane energy 2|p|²/m is 0.02 eV, as a mean over polarisations (0.00 along a, 0.06 along b and 0.00 along c). The first transition at that point whose mean Kane energy is 1 eV or more lies 1.06 eV higher.", "Some polarisation reaches 1 per μm at 1.67 eV, and at 2.31 eV all of them do, a spread of 0.64 eV. By axis, it is first reached at 1.67 eV along a, 2.31 eV along b and 2.09 eV along c.", "Up to 9 eV, the mean ε₂, smoothed by 0.1 eV, has peaks of 7.5 at 3.9 eV, 7.4 at 5.7 eV and 7.8 at 6.9 eV.", "Light of 589 nm lies above the direct gap, so the index there is the real part of a complex one, which we haven't tested and which can change fast with the wavelength. The mean index rises by 0.3332 from 656 to 486 nm, for an Abbe number of 5.8, which doesn't count, since the crystal absorbs at or near those wavelengths.", "Sunlight (AM1.5G) offers 31.9 mA/cm² above the band gap of 1.42 eV, of which a film 500 nm thick on a mirror, with no reflection at its front, absorbs 19.7 by direct transitions. With only the radiative loss of a perfect absorber with that gap, a film's efficiency would be 20.2%.", "The order of its spins splits polarisations that the given structure makes alike, so the spread of the onsets is unsure, and the birefringence may owe something to that order."]}, "run_times": {"this_property": ["HSE06 single point with band energies (36 atoms, 4 k-points, bands at 4 k-points, spin-polarised): 52 s on 32 vCPUs (AMD EPYC).", "PBEsol+U single point (36 atoms, 4 k-points, spin-polarised): 31 s on 4 vCPUs (AMD EPYC).", "HSE06 single point (36 atoms, 4 k-points, spin-polarised): 52 s on 32 vCPUs (AMD EPYC).", "r²SCAN+rVV10 single point with independent-particle optics (36 atoms, 48 k-points, 24-point k-mesh for the optics, 529 bands, k·p interpolation between the k-points, spin-polarised): 6.8 min on 16 vCPUs (AMD EPYC).", "r²SCAN+rVV10 single point with independent-particle optics (36 atoms, 48 k-points, 1 k-point for the optics, 134 empty bands, spin-polarised): 9.0 min on 16 vCPUs (AMD EPYC).", "Together these used 5.2 vCPU-hours."]}}